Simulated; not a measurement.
{"formula": "Hf2TaSi2", "space_group": "P4/mbm", "property": "optical response and colour of a metal", "method": {"name": "r²SCAN", "program": "dft", "known_error": "In our tests on 21 metals, its reflectance near 633 nm missed the measured one by 4 percentage points in the median, but by 19 to 28 in copper, TiN and AuAl₂, and in an earlier test by 38 in VN."}, "notes": ["The spectrum is that of independent particles, without local fields or spin–orbit coupling. The free electrons' damping isn't calculated, but taken as 0.1 eV. The transitions between bands are smeared by 0.1 eV, and their lifetimes, which would smooth peaks and dips, are left out.", "A reflectance is a flat surface's at normal incidence, and the colour is that of its mirror reflection in daylight. They and ε are means over polarisations. The film is free-standing and has that mean ε, and the sunlight is AM1.5G. The sphere is far smaller than the wavelength, and a value for a range is a mean over photon energy.", "The lowest plasmon is taken as the first energy at which ε₁ rises through zero with an ε₂ under 2, or under 5 if that zero is sharp. The strongest peak of energy loss can lie far higher. Over 8 eV ε₁ often grazes zero, so the plasmon can be many eV wide, and another zero could have counted. Its energy hasn't been tested against measurement."], "structure": {"cell": {"a": 6.795, "c": 3.703}, "sites": [["Hf", "4g", 0.1751, 0.6751, 0], ["Ta", "2b", 0, 0, 0.5], ["Si", "4h", 0.3745, 0.8745, 0.5]], "relaxed_in": "r²SCAN", "starting_structure": "a calculated one, made by putting other elements into a structure from the Materials Project or the Crystallography Open Database and relaxing it with the learned potential PET-OMat"}, "values": {"unscreened_plasma_energy_of_free_electrons_eV": 3.74, "least_unscreened_plasma_energy_over_polarisations_eV": 3.48, "polarisation_of_plasmon_and_onset": "none, as they are those of the mean ε", "lowest_plasmon_eV": 19.34, "interband_onset_eV": null, "reflectance_percent": {"450 nm": 45, "550 nm": 47, "633 nm": 49, "650 nm": 50}, "permittivity_at_633_nm": {"ε1": 2.7, "ε2": 18}, "interband_ε2": {"0.5 eV": 46, "0.75 eV": 33, "1 eV": 29, "1.25 eV": 27, "1.5 eV": 25, "2 eV": 17, "3 eV": 14, "5 eV": 11}, "colour_CIELAB": {"L*": 74, "a*": 1, "b*": 3, "C*": 3}, "sunlight_absorbed_by_an_opaque_piece_percent": 47, "daylight_through_a_10_nm_film_percent": 28, "width_of_hyperbolic_range_eV": 0.0, "absorption_of_a_small_sphere_in_water_um2_per_um3": {"400 to 700 nm": 14, "700 to 1350 nm": 5.2}, "mean_interband_ε2_from_800_to_2500_nm": 31}, "ground_state": {"method": "r²SCAN", "program": "dft", "energy_above_hull_meV_per_atom": 0, "magnetic_order": "none"}, "notes_on_the_results": {"notes": ["The free electrons' plasma energy is 3.74 eV (3.9 across c and 3.5 along c). The mean ε₁ first rises through zero at 0.83 eV, but with an ε₂ of 34 that is too damped to count as a plasmon. The lowest zero that is sharp, or has little loss, is the plasmon at 19.34 eV.", "The mean ε₂ of the transitions between bands is already over 1 at 0.3 eV, the lowest energy that is looked at, so no onset is given. A clear window, in which it stays under 1 just above the plasmon, is looked for only where the plasmon lies under 5 eV.", "At 633 nm, depending on the polarisation, it reflects 52% across c and 44% along c, a contrast of 8 points.", "The absorption of a small sphere of it in water has no strong, clear peak between 0.5 and 5 eV, but rises to 43 μm² per μm³ by 5 eV. The sphere's plasmon needs ε₁ near −3.5 and a small ε₂.", "From 5.34 eV to 6.43 eV, ε₁ is negative for one polarisation and positive for another, and that is the widest of several such stretches. But to count as hyperbolic it has to be larger in size than ε₂ in both, and no such range is 0.05 eV wide. Within that stretch it comes nearest at 6.00 eV, where ε is 1.7 + 10i across c and −1.8 + 11i along c."]}, "run_times": {"this_property": ["r²SCAN single point with independent-particle optics (10 atoms, 350 k-points, 175-point k-mesh for the optics, 155 bands, k·p interpolation between the k-points): 72 s on 4 vCPUs (AMD EPYC)."]}}